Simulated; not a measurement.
{"formula": "C18H26Mo4N6O14", "space_group": "P-1", "property": "orbital make-up of the electronic states", "method": {"name": "r²SCAN+rVV10, with Löwdin's projections of the states", "program": "our DFT code", "known_error": "In our tests on 61 crystals, our DFT code and VASP agreed within 0.05 eV on a centre and 1 point on a share nine times in ten, but another choice of orbitals often changes a share by 10 to 60% of itself, and typically moves a centre by 0.1 eV, or by 0.3 for an early metal's d and 0.7 for a metal's p."}, "notes": ["Our DFT code projects the states on free atoms' orbitals, made orthogonal by Löwdin's method, and our own script averages over energy, so counts and shares are approximate.", "A shell's centre is the mean energy of the middle 80% of its filled states, over all its element's atoms, and its marks are the means around their 10% and 90% points. Its count includes its share of the bonds, so a formally empty shell has one too.", "Energies are from the valence-band top, and states are counted down to −12 eV. A shell may have gaps between its marks, so its centre is a mean and needn't be a level. Weight in a distant band can pull a mark far out, and the centre too.", "The shares of the highest filled and the lowest empty state are means over any states that are degenerate with them. Those within 0.3 eV can differ, since a flatter band nearby can outweigh that state.", "The rest of the states lies in shells that aren't named, such as most elements' outer s, or in no orbital, as between the atoms. Most metals' empty p shells aren't projected on, so their neighbours' counts and shares take in part of that weight.", "The remaining notes are on the crystal's structure and ground state.", "The gap in r²SCAN+rVV10 is typically 20 to 30% too narrow, by our tests."], "caution": "Some of these results are doubtful; see the notes after them.", "values": {"filled_shells": {"N 2p": {"electrons_per_atom": 3.4, "centre_eV": -4.54, "lower_mark_eV": -10.2, "upper_mark_eV": -0.9}, "H 1s": {"electrons_per_atom": 0.7, "centre_eV": -4.58, "lower_mark_eV": -9.1, "upper_mark_eV": -0.9}, "Mo 4d": {"electrons_per_atom": 3.4, "centre_eV": -4.17, "lower_mark_eV": -5.8, "upper_mark_eV": -2.7}, "C 2p": {"electrons_per_atom": 2.8, "centre_eV": -3.92, "lower_mark_eV": -8.8, "upper_mark_eV": -0.8}, "O 2p": {"electrons_per_atom": 4.7, "centre_eV": -2.63, "lower_mark_eV": -5.5, "upper_mark_eV": -0.9}}, "shares_within_0.3_eV_of_the_valence_band_top_percent": {"C 2p": 60, "H 1s": 20, "O 2p": 15, "N 2p": 5, "the rest": 1}, "shares_within_0.3_eV_of_the_conduction_band_bottom_percent": {"Mo 4d": 63, "O 2p": 29, "C 2p": 1, "the rest": 6}, "shares_of_the_highest_filled_state_percent": {"C 2p": 66, "H 1s": 17, "O 2p": 10, "N 2p": 5, "the rest": 1}, "shares_of_the_lowest_empty_state_percent": {"Mo 4d": 63, "O 2p": 29, "C 2p": 3, "H 1s": 1, "the rest": 4}}, "structure": {"cell": {"a": 7.285, "b": 7.391, "c": 11.602, "alpha": 85.22, "beta": 87.48, "gamma": 90.04}, "sites": [["N", "2i", 0.1645, 0.1865, 0.2947], ["N", "2i", 0.1854, 0.2835, 0.113], ["N", "2i", 0.283, 0.3996, 0.172], ["H", "2i", 0.0114, 0.1396, 0.6858], ["H", "2i", 0.0309, 0.0459, 0.1646], ["H", "2i", 0.0775, 0.6068, 0.5947], ["H", "2i", 0.1314, 0.6249, 0.4444], ["H", "2i", 0.1895, 0.2724, 0.5179], ["H", "2i", 0.2021, 0.8542, 0.7188], ["H", "2i", 0.3299, 0.0363, 0.6501], ["H", "2i", 0.3371, 0.4009, 0.3499], ["H", "2i", 0.3278, 0.881, 0.3522], ["H", "2i", 0.3182, 0.4347, 0.6804], ["H", "2i", 0.3841, 0.7468, 0.5515], ["H", "2i", 0.407, 0.0501, 0.4371], ["H", "2i", 0.51, 0.6791, 0.2979], ["Mo", "2i", 0.1293, 0.3588, 0.9194], ["Mo", "2i", 0.374, 0.6749, 0.0486], ["C", "2i", 0.0439, 0.0542, 0.6148], ["C", "2i", 0.0728, 0.1845, 0.5039], ["C", "2i", 0.1002, 0.7034, 0.5188], ["C", "2i", 0.1162, 0.1558, 0.187], ["C", "2i", 0.122, 0.0684, 0.4027], ["C", "2i", 0.2174, 0.9425, 0.6385], ["C", "2i", 0.2615, 0.8292, 0.5364], ["C", "2i", 0.2702, 0.3391, 0.2816], ["C", "2i", 0.2939, 0.9563, 0.4271], ["O", "2i", 0.1033, 0.4677, 0.7848], ["O", "2i", 0.1182, 0.6239, 0.0134], ["O", "2i", 0.1449, 0.1361, 0.8965], ["O", "2i", 0.3532, 0.7862, 0.1714], ["O", "2i", 0.384, 0.4372, 0.9354], ["O", "2i", 0.4227, 0.8363, 0.9403], ["O", "2i", 0.4299, 0.3944, 0.6419]], "relaxed_in": "r²SCAN+rVV10", "starting_structure": "a measured one from the Crystallography Open Database"}, "ground_state": {"method": "r²SCAN+rVV10", "program": "our DFT code", "energy_above_hull_meV_per_atom": 167, "magnetic_order": "none"}, "notes_on_the_results": {"notes": ["What a shell has below the lowest energy that is counted, as in the 2s bands of N, O and F, is left out, so its count can be short. That limit may run through a band here, so the marks and centres of N 2p may depend on it."]}, "run_times": {"this_property": ["Our DFT code, r²SCAN+rVV10 single point with density of states (68 atoms, 48 k-points, 320-point k-mesh for the density of states): 3.4 min on 16 vCPUs (AMD EPYC)."]}}